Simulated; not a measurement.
{"formula": "Sc3SeS2", "space_group": "Immm", "property": "plasma frequency and Fermi velocity", "method": {"name": "r²SCAN", "program": "The DFT code and BoltzTraP2 26.3.1", "known_error": "In our tests on 28 metals, its plasma frequencies missed the measured ones by 13% in the median and were mostly too high, most of all in the magnets Fe and FeSn, at 1.7 and 2.6 times the measured."}, "notes": ["BoltzTraP2 interpolated the bands from 308 irreducible k-points. The sums over the Fermi surface are at 300 K, without spin–orbit coupling. The plasma frequency is Drude's, unscreened. All electrons are taken to have one mean free path λ, which isn't calculated. Correlations that make electrons heavier are left out."], "structure": {"cell": {"a": 3.742, "b": 5.292, "c": 11.253}, "sites": [["Sc", "2a", 0, 0, 0], ["Sc", "4i", 0, 0, 0.3193], ["Se", "2d", 0.5, 0, 0.5], ["S", "4j", 0.5, 0, 0.1632]], "relaxed_in": "r²SCAN", "starting_structure": "a calculated one from the Alexandria database"}, "values": {"plasma_frequency_eV": 5.14, "rms_fermi_velocity_1e5_m_per_s": 6.0, "resistivity_times_mean_free_path_1e-16_ohm_m2": 11.9, "lowest_plasma_frequency_eV": 3.72, "highest_plasma_frequency_eV": 6.15, "resistivity_times_mean_free_path_along_best_axis_1e-16_ohm_m2": 8.82, "resistivity_times_mean_free_path_along_worst_axis_1e-16_ohm_m2": 19.8}, "ground_state": {"method": "r²SCAN", "program": "dft", "energy_above_hull_meV_per_atom": 53, "magnetic_order": "none"}, "notes_on_the_results": {"notes": ["The plasma frequency is 6.15 eV along b, 5.25 along a and 3.72 along c, with a root mean square of 5.14. On their own k-mesh, these sums have 0.52 states per eV and atom at the Fermi level.", "The resistivity times λ is 8.82 × 10⁻¹⁶ Ω m² along b, 11.4 along a and 19.8 along c, with a harmonic mean of 11.9."]}, "run_times": {"this_property": ["r²SCAN single point with band energies (6 atoms, 432 k-points, bands at 112 k-points): 12 s on 4 vCPUs (AMD EPYC).", "r²SCAN single point with band energies, 2 runs (6 atoms, 432 k-points): 6 s (bands at 320 k-points) and 8 s (bands at 308 k-points) on 16 vCPUs (AMD EPYC).", "BoltzTraP2, band interpolation and Boltzmann transport, 2 runs (6 atoms, 6 bands): 9 s (112 irreducible k-points) and 10 s (308 irreducible k-points) on 4 vCPUs (AMD EPYC).", "Together these used 5.8 vCPU-minutes."]}}